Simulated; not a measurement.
{"formula": "NbFeP", "space_group": "Pnma", "property": "plasma frequency and Fermi velocity", "method": {"name": "r²SCAN", "program": "The DFT code and BoltzTraP2 26.3.1", "known_error": "In our tests on 28 metals, its plasma frequencies missed the measured ones by 13% in the median and were mostly too high, most of all in the magnets Fe and FeSn, at 1.7 and 2.6 times the measured."}, "notes": ["BoltzTraP2 interpolated the bands from 236 irreducible k-points. The sums over the Fermi surface are at 300 K, without spin–orbit coupling. The plasma frequency is Drude's, unscreened. All electrons are taken to have one mean free path λ, which isn't calculated. Correlations that make electrons heavier are left out."], "structure": {"cell": {"a": 6.12, "b": 3.577, "c": 6.892}, "sites": [["Nb", "4c", 0.0201, 0.25, 0.1774], ["Fe", "4c", 0.1407, 0.25, 0.5628], ["P", "4c", 0.2792, 0.25, 0.8828]], "relaxed_in": "r²SCAN", "starting_structure": "a calculated one from the Materials Project"}, "values": {"plasma_frequency_eV": 1.81, "rms_fermi_velocity_1e5_m_per_s": 2.51, "resistivity_times_mean_free_path_1e-16_ohm_m2": 38.5, "lowest_plasma_frequency_eV": 1.56, "highest_plasma_frequency_eV": 2.03, "resistivity_times_mean_free_path_along_best_axis_1e-16_ohm_m2": 31.3, "resistivity_times_mean_free_path_along_worst_axis_1e-16_ohm_m2": 49.8}, "ground_state": {"method": "r²SCAN", "program": "dft", "energy_above_hull_meV_per_atom": 0, "magnetic_order": "none"}, "notes_on_the_results": {"notes": ["The plasma frequency is 2.03 eV along b, 1.80 along c and 1.56 along a, with a root mean square of 1.81.", "The resistivity times λ is 31.3 × 10⁻¹⁶ Ω m² along b, 38.7 along c and 49.8 along a, with a harmonic mean of 38.5."]}, "run_times": {"this_property": ["r²SCAN single point with band energies, 3 runs (12 atoms, 320 k-points): from 8 s (bands at 99 k-points) to 17 s (bands at 236 k-points) on 16 vCPUs, summing to 41 s.", "BoltzTraP2, band interpolation and Boltzmann transport, 2 runs (12 atoms, 6 bands): 3 s (99 irreducible k-points) and 3 s (236 irreducible k-points) on 4 vCPUs (AMD EPYC).", "Together these used 11 vCPU-minutes."]}}